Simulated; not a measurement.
{"formula": "Cu5Te2Se2", "space_group": "C2/m", "property": "orbital make-up of the electronic states", "method": {"name": "r²SCAN, with Löwdin's projections of the states", "program": "our DFT code", "known_error": "In our tests on 61 crystals, our DFT code and VASP agreed within 0.05 eV on a centre and 1 point on a share nine times in ten, but another choice of orbitals often changes a share by 10 to 60% of itself, and typically moves a centre by 0.1 eV, or by 0.3 for an early metal's d and 0.7 for a metal's p."}, "notes": ["Our DFT code projects the states on free atoms' orbitals, made orthogonal by Löwdin's method, and our own script averages over energy, so counts and shares are approximate.", "A shell's centre is the mean energy of the middle 80% of its filled states, over all its element's atoms, and its marks are the means around their 10% and 90% points. Its count includes its share of the bonds, so a formally empty shell has one too.", "Energies are from the Fermi level, and states are counted down to −12 eV, or −17 for Te 5s, Te 5p and Se 4p. A shell may have gaps between its marks, so its centre is a mean and needn't be a level. Weight in a distant band can pull a mark far out, and the centre too.", "Densities of states are of both spins, and are converged to about 5%, except beside narrow peaks and in dips. Those at the Fermi level are averaged over about 0.1 eV, so beside a steep edge they take in its tail.", "The rest of the states lies in shells that aren't named, such as most elements' outer s, or in no orbital, as between the atoms. Most metals' empty p shells aren't projected on, so their neighbours' counts and shares take in part of that weight.", "These states are calculated without spin–orbit coupling, which would split Se 4p and Te 5p."], "values": {"filled_shells": {"Cu 3d": {"electrons_per_atom": 9.7, "centre_eV": -2.64, "lower_mark_eV": -4.0, "upper_mark_eV": -1.4}, "Te 5s": {"electrons_per_atom": 1.9, "centre_eV": -11.46, "lower_mark_eV": -12.0, "upper_mark_eV": -6.6}, "Te 5p": {"electrons_per_atom": 4.5, "centre_eV": -3.05, "lower_mark_eV": -5.4, "upper_mark_eV": -0.5}, "Se 4p": {"electrons_per_atom": 4.8, "centre_eV": -3.69, "lower_mark_eV": -5.8, "upper_mark_eV": -0.5}}, "states_at_the_fermi_level_per_eV_per_atom": 0.64, "mean_states_per_eV_per_atom_in_ranges_from_the_fermi_level": {"−1.5 to 0 eV": 0.77, "−0.3 to 0 eV": 0.7, "0 to 0.3 eV": 0.6, "0 to 1.5 eV": 0.22}, "shares_at_the_fermi_level_percent": {"Cu 3d": 34, "Se 4p": 31, "Te 5p": 30, "the rest": 5}, "states_at_the_fermi_level_per_eV_per_atom_of_its_element": {"Cu 3d": 0.39, "Te 5s": 0.008, "Te 5p": 0.87, "Se 4p": 0.89}}, "structure": {"cell": {"a": 14.223, "b": 3.971, "c": 6.753, "beta": 106.48}, "sites": [["Cu", "2a", 0, 0, 0], ["Cu", "4i", 0.2009, 0, 0.5533], ["Cu", "4i", 0.3067, 0, 0.9654], ["Te", "4i", 0.3897, 0, 0.6709], ["Se", "4i", 0.1273, 0, 0.8385]], "relaxed_in": "r²SCAN", "starting_structure": "a calculated one from the Alexandria database"}, "ground_state": {"method": "r²SCAN", "program": "our DFT code", "energy_above_hull_meV_per_atom": 68, "magnetic_order": "none"}, "notes_on_the_results": {"notes": ["Within 1.5 eV of the Fermi level the density of states, per eV and atom and averaged over about 0.1 eV, is highest (0.93) at the lower end of that range. Within 1.5 eV of the Fermi level it is lowest (0.000) at the upper end of that range."]}, "run_times": {"this_property": ["Our DFT code, r²SCAN single point with density of states (9 atoms, 486 k-points, 2,890-point k-mesh for the density of states): 73 s on 16 vCPUs (AMD EPYC)."]}}